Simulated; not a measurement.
{"formula": "Pd5CuAu4", "space_group": "P4/mmm", "property": "electric field gradients and quadrupole couplings", "method": {"name": "r²SCAN", "program": "dft", "known_error": "In our tests on 74 crystals, 83 quadrupole couplings of various elements lay typically 10% from the measured ones, and within 25% four times in five, though small ones can be far off."}, "notes": ["Spin–orbit coupling is left out, which can move the gradients at and beside Au. In our tests it moved some heavy elements' by next to nothing, and Bi's in Bi₂Se₃ by over half."], "caution": "Some of these results are doubtful; see the notes after them.", "values": {"sites": null}, "structure": {"cell": {"a": 2.837, "c": 19.349}, "sites": [["Pd", "1a", 0, 0, 0], ["Pd", "2g", 0, 0, 0.2074], ["Pd", "2g", 0, 0, 0.4154], ["Cu", "1d", 0.5, 0.5, 0.5], ["Au", "2h", 0.5, 0.5, 0.1037], ["Au", "2h", 0.5, 0.5, 0.311]], "relaxed_in": "r²SCAN", "starting_structure": "a calculated one from the Alexandria database"}, "ground_state": {"method": "r²SCAN", "program": "dft", "energy_above_hull_meV_per_atom": 14, "magnetic_order": "none"}, "notes_on_the_results": {"notes": ["The gradients are for atoms at rest. Vzz is the tensor's principal value of largest size, in 10²¹ V/m², and η its asymmetry. C_Q is the size of eQVzz/h, for ¹⁹⁷Au, which has spin 3/2 and Q = +547 mb (Stone, IAEA, INDC(NDS)-0833, 2021). A site's number counts its element's sites in the structure's order. None is given as a value, since a gradient at Au didn't settle.", "At Au1, Vzz = −0.62 along c and η = 0, so ¹⁹⁷Au has C_Q = 8.15 MHz and its NQR line at 4.07 MHz. A coarser mesh of k-points changes it by 22%.", "The gradient at Au2 didn't settle, since its Vzz of about −0.01 changes by 0.16 on a coarser mesh of k-points.", "By Löwdin's projections, Au1's d orbitals hold 9.73 electrons, and dxy + dx²−y² − (dxz + dyz)/2 − dz² is −0.01, with z along the axis of Vzz. These counts move charge from anions to cations, so they compare only between sites with like neighbours, and to about 0.03 electron. A positive imbalance makes Vzz more positive, but uneven p orbitals, which aren't counted, often outweigh it.", "Vzz at other sites: Pd1 −2.54, Pd2 −2.48, Pd3 −1.49, Cu −0.98.", "At another element's site that isn't called unsure, a coarser mesh of k-points may change the gradient by up to a quarter, or by 0.04 × 10²¹ V/m² where it is small."]}, "run_times": {"this_property": ["r²SCAN single point with electric field gradients, 2 runs (10 atoms, 800 eV cutoff): 49 s (1,296 k-points) and 68 s (2,400 k-points) on 16 vCPUs (AMD EPYC).", "r²SCAN single point (10 atoms, 576 k-points): 42 s on 4 vCPUs (AMD EPYC).", "Together these used 34 vCPU-minutes."]}}